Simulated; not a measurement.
{"formula": "Sn2Sb2Se5", "space_group": "P-3m1", "property": "refractive index and optical absorption", "method": {"name": "r²SCAN with spin–orbit coupling, by independent particles, with the shift that would give HSE06's gap without the coupling, and without excitons, local fields or phonons", "program": "dft", "known_error": "In our tests it missed 15 measured gaps of compounds of Tl, Pb or Bi by 0.4 eV on average, mostly too low, and eight refractive indices were 4% too high."}, "notes": ["Each transition is smeared by 0.1 eV, which limits how well an onset is placed.", "Local fields would lower the index and the absorption most for light polarised perpendicular to its layers. In our tests on four layered semiconductors, that index less the one within the layers was 0.2 to 0.6 too high, so a large birefringence may be half the real one, and a small one many times too small or of the wrong sign.", "The remaining notes are on the crystal's structure and ground state.", "The ground state's two gaps alone don't show whether spin–orbit coupling has inverted the bands."], "caution": "The crystal's structure or ground state is in some doubt; see the notes after the results.", "structure": {"cell": {"a": 4.113, "c": 16.597}, "sites": [["Sn", "2d", "1/3", "2/3", 0.1087], ["Sb", "2c", 0, 0, 0.3274], ["Se", "1a", 0, 0, 0], ["Se", "2d", "1/3", "2/3", 0.4166], ["Se", "2d", "1/3", "2/3", 0.7857]], "relaxed_in": "r²SCAN+rVV10", "starting_structure": "a calculated one, made by putting other elements into a structure from the Materials Project or the Crystallography Open Database and relaxing it with the learned potential PET-OMat"}, "values": {"refractive_index_at_long_wavelengths": 5.66, "electronic_permittivity": 32.1, "refractive_index_at_589_nm": 5.21, "refractive_index_at_589_nm_by_polarisation": {"across c": 4.8, "along c": 6.01}, "birefringence_at_long_wavelengths": 0.313, "birefringence_at_589_nm": 1.211, "abbe_number": null, "onset_of_direct_absorption_at_1_per_μm_eV": 0.46, "onset_above_band_gap_eV": 0.18, "onset_of_direct_absorption_at_10_per_μm_eV": 0.94, "direct_absorption_at_589_nm_per_μm": 72, "efficiency_of_an_ideal_solar_cell_0.5_μm_thick_by_direct_absorption_percent": 4.1}, "ground_state": {"method": "r²SCAN+rVV10", "program": "dft", "energy_above_hull_meV_per_atom": 30, "magnetic_order": "none"}, "notes_on_the_results": {"notes": ["Every transition is moved up by 0.08 eV, which without the coupling would make the least direct gap 0.38 eV, as in HSE06. The coupling narrows r²SCAN's least direct gap by 0.07 eV, to 0.23 eV, which the shift makes 0.31 eV. It narrows r²SCAN's band gap by 0.10 eV, and the same change turns the 0.38 eV in HSE06 into 0.28 eV.", "The polarisations' onsets lie close together: their spread, from where one reaches 1 per μm to where all do, is 0.03 eV.", "Up to 7 eV, the mean ε₂, smoothed, has a peak of 39 at 2.3 eV.", "Light of 589 nm lies above the direct gap, so the index there is the real part of a complex one, which we haven't tested and which can change fast with the wavelength. The mean index doesn't rise from 656 nm to 486, where it is 5.39 and 3.96, so it has no Abbe number.", "Sunlight (AM1.5G) offers 69.0 mA/cm² above the band gap of 0.28 eV, of which a film 500 nm thick on a mirror, with no reflection at its front, absorbs 66.9. With only the radiative loss of a perfect absorber with that gap, a film's efficiency would be 4.1%.", "Without the coupling, by the same functional and shift, absorption would reach 1 per μm at 0.57 eV, which is 0.19 eV above its band gap of 0.38 eV; the spread between polarisations would be 0.09 eV; at 589 nm the absorption would be 71 per μm and the index 5.22; a film's efficiency would be 8.3%.", "The onsets share the error of HSE06's gap. In our tests on 27 semiconductors to which it gave under 1 eV, HSE06 missed the measured gap by 0.2 eV on average.", "The remaining notes are on the crystal's structure and ground state.", "In r²SCAN+rVV10, a gap as narrow as this crystal's is often half the real one, or less."]}, "run_times": {"this_property": ["r²SCAN single point, 2 runs (9 atoms): 4 s (72 k-points) and 31 s (225 k-points) on 4 vCPUs (AMD EPYC).", "r²SCAN single point with band energies, 3 runs (9 atoms, 144 k-points): from 4 s (bands at 4 k-points) to 50 s (bands at 45 k-points) on 4 vCPUs, summing to 69 s.", "HSE06 single point with band energies, 3 runs (9 atoms, 98 k-points): from 23 s (bands at 4 k-points) to 49 s (bands at 6 k-points) on 16 vCPUs, summing to 1.9 min.", "r²SCAN+SOC single point with band energies (9 atoms, 98 k-points, with a search for the band edges over many further k-points): 3 s on one H100 GPU.", "r²SCAN+SOC ground state and band symmetries (9 atoms, 72 k-points): 24 s on 16 vCPUs (AMD EPYC).", "r²SCAN+SOC single point with independent-particle optics (9 atoms, 225 k-points, 6,075-point k-mesh for the optics, 88 empty bands): 28 min on 32 vCPUs (AMD EPYC).", "r²SCAN single point with independent-particle optics (9 atoms, 225 k-points, 6,075-point k-mesh for the optics, 44 empty bands): 2.8 min on 16 vCPUs (AMD EPYC).", "r²SCAN single point with independent-particle optics (9 atoms, 225 k-points, 44 empty bands): 4.7 min on 4 vCPUs (AMD EPYC).", "Together these used 17 vCPU-hours and 3 s of an H100."]}}